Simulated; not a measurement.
{"formula": "Ba2ErSbO6", "space_group": "Fm-3m", "property": "electric field gradients and quadrupole couplings", "method": {"name": "r²SCAN", "program": "our DFT code", "known_error": "In our tests on 74 crystals, 83 quadrupole couplings of various elements lay typically 10% from the measured ones, and within 25% four times in five, though small ones can be far off."}, "notes": ["The gradients are for atoms at rest. Vzz is the tensor's principal value of largest size. A coupling is the size of eQVzz/h, for the isotope's tabulated quadrupole moment Q (Stone, IAEA, INDC(NDS)-0833, 2021).", "Spin–orbit coupling is left out, which can move the gradients at and beside Sb. In our tests it moved some heavy elements' by next to nothing, and Bi's in Bi₂Se₃ by over half.", "Any hyperfine field from the 4f moments of Er is left out.", "The remaining notes are on the crystal's structure and ground state.", "Er is calculated as trivalent, with its 4f electrons held in the core, so their moment and levels are left out. Its PAW file is pslibrary's, regenerated with an added f projector that was set by agreement with VASP.", "The gap in r²SCAN is usually too narrow, but the 4f levels that are left out, above all Pr's and Tb's, can really lie inside a wide gap, and make the real one narrower still.", "The ground state's values with spin–orbit coupling are our DFT code's without it, plus the changes that VASP finds in r²SCAN, since our DFT code can't add it with our PAW files that hold 4f electrons in the core."], "values": {"sites": {"Ba": {"Vzz_1e21_V_per_m2": 0.0}, "Er": {"Vzz_1e21_V_per_m2": 0.0}, "Sb": {"Vzz_1e21_V_per_m2": 0.0}, "O": {"Vzz_1e21_V_per_m2": 6.69, "asymmetry": 0.0, "Vzz_axis": "along ⟨100⟩ (along its bonds to Er and Sb)", "isotope": "17O", "quadrupole_coupling_size_MHz": 4.14, "highest_NQR_line_MHz": 1.24}}}, "structure": {"cell": {"a": 8.393}, "sites": [["Ba", "8c", 0.25, 0.25, 0.25], ["Er", "4a", 0, 0, 0], ["Sb", "4b", 0.5, 0.5, 0.5], ["O", "24e", 0.2626, 0, 0]], "relaxed_in": "r²SCAN", "starting_structure": "a measured one from the Crystallography Open Database"}, "ground_state": {"method": "r²SCAN", "program": "our DFT code", "energy_above_hull_meV_per_atom": 0, "magnetic_order_without_4f_moments": "none"}, "notes_on_the_results": {"notes": ["Among the atoms of O, Vzz lies along 3 different directions.", "By Löwdin's projections, O's p orbital along the axis of Vzz holds 1.56 electrons, and the two across it 1.74 each on average. These counts move charge from anions to cations, so they compare only between sites with like neighbours, and to about 0.03 electron. In our tests an imbalance of under 0.2 electron followed the gradient poorly."]}, "run_times": {"this_property": ["Our DFT code, r²SCAN single point with electric field gradients (10 atoms, 7×7×7 k-mesh): 6 s on 4 vCPUs (AMD EPYC).", "Our DFT code, r²SCAN single point (10 atoms, 7×7×7 k-mesh): 7 s on 4 vCPUs (AMD EPYC).", "Together these used 52 vCPU-seconds."]}}